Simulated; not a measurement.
{"formula": "Y3Sb2S", "space_group": "P-3m1", "property": "relaxed structure and formation energy", "method": {"name": "r²SCAN+rVV10", "program": "dft"}, "notes": ["A learned potential took the relaxation's first steps, and DFT finished it. No distortion of lower symmetry was looked for, except any that an order of spins or orbitals brings, so the crystal may be unstable against one.", "The values with spin–orbit coupling rest on a further run, with no atom moved. All the others leave it out.", "The hull is built from a list of measured and predicted phases of these elements, in the same method. Most of those were relaxed by a learned potential and then loosely by DFT, which in a few left the potential's cell as it was.", "In our tests the cohesive energies of 22 transition metals missed by 0.4 eV per atom on average, and a compound carries its elements' errors in proportion.", "The states at the Fermi level are averaged over about 0.1 eV.", "A label such as Y1 counts that element's sites, in the structure's order.", "The formation energy is relative to hcp Y (ferromagnetic in r²SCAN+rVV10, unlike the real metal; the moments lower that metal by about 40 meV per Y atom), rhombohedral Sb and orthorhombic S₈.", "Our list of phases has no other structure of this formula, so none was compared."], "values": {"formation_energy_eV_per_atom": -1.667, "energy_above_hull_meV_per_atom": 39, "cohesive_energy_eV_per_atom": 5.28, "band_gap_eV": 0.0, "states_at_fermi_level_per_eV_per_atom": 0.27, "unenhanced_sommerfeld_coefficient_mJ_per_K2_per_mol_of_atoms": 0.63, "density_g_per_cm3": 5.66, "volume_Å3_per_atom": 26.54, "magnetic_order": "none", "formation_energy_with_spin_orbit_eV_per_atom": -1.668, "band_gap_with_spin_orbit_eV": 0.0, "states_at_fermi_level_with_spin_orbit_per_eV_per_atom": 0.27, "dimensions_of_bonding": 3, "is_polar": false, "nearest_neighbours_Å": {"Y–S": 2.87, "Y–Sb": 3.03}, "neighbours": {"Y1": "6 Sb at 3.05 Å [octahedron]", "Y2": "3 S at 2.87 Å and 3 Sb at 3.03 Å", "Sb": "6 Y (3 at 3.03 and 3 at 3.05 Å) [octahedron]", "S": "6 Y at 2.87 Å [SY₆ octahedron, angles 85 to 95°]"}, "shortest_distances_of_other_pairs_Å": {"Y–Y": 3.9}, "lowest_mixture_of_other_formulas": [{"formula": "YSb", "space_group": "Fm-3m", "share_of_atoms": 0.667, "formation_energy_eV_per_atom": -1.405, "structure_is_from": "the Materials Project"}, {"formula": "YS", "space_group": "Fm-3m", "share_of_atoms": 0.333, "formation_energy_eV_per_atom": -2.308, "structure_is_from": "the Materials Project"}], "energy_above_that_mixture_meV_per_atom": 39}, "structure": {"cell": {"a": 4.219, "c": 10.328}, "sites": [["Y", "1a", 0, 0, 0], ["Y", "2d", "1/3", "2/3", 0.3528], ["Sb", "2d", "1/3", "2/3", 0.8224], ["S", "1b", 0, 0, 0.5]], "relaxed_in": "r²SCAN+rVV10", "before_relaxation": {"source": "a calculated one from the Open Quantum Materials Database", "space_group": "P-3m1", "cell": {"a": 4.235, "c": 10.381}, "sites": [["Y", "1a", 0, 0, 0], ["Y", "2d", "1/3", "2/3", 0.3542], ["Sb", "2d", "1/3", "2/3", 0.8221], ["S", "1b", 0, 0, 0.5]]}}, "notes_on_the_results": {"notes": ["Through its 3 S, Y2 shares edges with 3 Y, and corners with 9 Y (Y–S–Y 95 to 180°). That count leaves out Sb.", "No lower state came from starting with parallel spins."], "on_the_method": {"known_error": "On compounds with a large volume per atom in our tests, it missed measured formation enthalpies by 0.06 eV per atom and volumes by 1.7% on average. Its competing phases and elements may have used any of our builds. Put on one zero, their energies agreed within 0.13 meV per atom in nine of ten, but about one magnetic run in fifty ended in another state."}}, "run_times": {"relaxation_and_ground_state": ["The learned potential PET-MAD, first guess at the structure, which DFT may not use (6 atoms): 7 s on 4 vCPUs (AMD EPYC).", "r²SCAN+rVV10 single point, 5 runs (6 atoms): from 7 s (243 k-points, light settings) to 14 s (576 k-points) on 4 vCPUs (Intel Xeon), summing to 49 s.", "r²SCAN+rVV10 relaxation (6 atoms, 243 k-points, 4 steps): 3 s on 16 vCPUs (AMD EPYC).", "r²SCAN+rVV10 single point with band energies (6 atoms, 400 k-points, bands at 192 k-points): 4 s on 16 vCPUs (AMD EPYC).", "r²SCAN+rVV10 single point with density of states (6 atoms, 144 k-points, 1,152-point k-mesh for the density of states): 11 s on 4 vCPUs (Intel Xeon).", "r²SCAN+rVV10+SOC single point with density of states (6 atoms, 144 k-points, 1,152-point k-mesh for the density of states): 8 s on 16 vCPUs (AMD EPYC).", "Together these used 8.5 vCPU-minutes."]}}